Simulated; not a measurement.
{"formula": "Al11O15N", "space_group": "P1", "property": "point defect", "of": {"defect": "Mg on Al's site", "site": ["Al", "1a", 0.5343, 0.002, 0.4844]}, "method": {"name": "DD-RSH-CAM supercell at one k-point, with the atoms held where r²SCAN left them after a search in PBEsol, and corrected for its size", "program": "VASP 6.6.1, with our DFT code for the band gap and the permittivities, and pydefect 0.10.1 for the correction", "known_error": "Four deep acceptors' levels were 0.4 to 1.2 eV deeper than measured."}, "notes": ["But for a few atoms, the crystal's cell is nearly 2 copies of a smaller one. The smaller cell's bands and phonon branches are folded into this one's zone, so a gap may be direct, or a state or mode lie at Γ, only by that folding.", "The remaining notes are on the crystal's structure and ground state.", "The gap in r²SCAN is typically 20 to 30% too narrow, by our tests."], "caution": "Some of these results are doubtful; see the notes after them.", "structure": {"cell": {"a": 5.58, "b": 5.642, "c": 7.872, "alpha": 89.85, "beta": 88.84, "gamma": 89.77}, "sites": [["Al", "1a", 0, 0, 0], ["Al", "1a", 0.0009, 0.4875, 0.0002], ["Al", "1a", 0.0145, 0.2455, 0.6168], ["Al", "1a", 0.0311, 0.7396, 0.3555], ["Al", "1a", 0.2668, 0.2421, 0.2382], ["Al", "1a", 0.2721, 0.7498, 0.7372], ["Al", "1a", 0.5007, 0.745, 0.1191], ["Al", "1a", 0.5196, 0.236, 0.8568], ["Al", "1a", 0.5343, 0.002, 0.4844], ["Al", "1a", 0.5328, 0.4884, 0.4743], ["Al", "1a", 0.7596, 0.7499, 0.738], ["O", "1a", 0.0163, 0.9745, 0.7453], ["O", "1a", 0.0171, 0.5157, 0.7461], ["O", "1a", 0.035, 0.4869, 0.2278], ["O", "1a", 0.0365, 0.9951, 0.2283], ["O", "1a", 0.242, 0.7405, 0.978], ["O", "1a", 0.2484, 0.2436, 0.9927], ["O", "1a", 0.2812, 0.2465, 0.4818], ["O", "1a", 0.283, 0.7342, 0.4968], ["O", "1a", 0.497, 0.4889, 0.245], ["O", "1a", 0.4975, 0.9958, 0.2508], ["O", "1a", 0.5161, 0.5079, 0.7297], ["O", "1a", 0.7531, 0.2488, 0.4987], ["O", "1a", 0.7619, 0.7383, 0.4896], ["O", "1a", 0.7754, 0.7425, 0.9853], ["O", "1a", 0.7877, 0.2458, 0.972], ["N", "1a", 0.5149, 0.9737, 0.727]], "relaxed_in": "r²SCAN", "starting_structure": "a calculated one from the Materials Project"}, "values": {"stable_charges": null, "transition_levels": null}, "ground_state": {"method": "r²SCAN", "program": "our DFT code", "energy_above_hull_meV_per_atom": 53, "magnetic_order": "none"}, "notes_on_the_results": {"notes": ["Charges from +1 to −1 were calculated, in a supercell of 108 atoms whose images lie 11.1 Å apart. There, at one mean-value k-point, away from Γ, VASP relaxed ten defect structures with PBEsol, and then, with r²SCAN, the best at each charge that the defect held. A relaxation stops, often at its first step in the second functional, once it is predicted to gain under 4 meV more in the first or 8 meV in the second, and that gain is counted. One that runs out of steps may have up to 50 meV left. The size correction (after Kumagai and Oba) uses a static permittivity of 8.5 to 9.1 by axis. Of three sites it is on the one that is lowest at a charge of −1, by 0.20 and 0.28 eV in PBEsol. Its other charges were started only there, and on another site its levels may differ. Of the eleven sites that Al has, only three were calculated.", "VASP then ran DD-RSH-CAM on three of the defect's structures and on the perfect cell, with the atoms held. Those are the states that were stable in r²SCAN or might become so, and the hybrid hasn't tested any other charge. The valence-band top is the perfect cell's highest level, moved by r²SCAN's step from its k-point to the true top, and the gap of 7.7 eV is DD-RSH-CAM's by our DFT code. DD-RSH-CAM's share of exact exchange falls from 100% at short range to 32% at long range, which is the inverse of the crystal's electronic permittivity, and is half way between at 0.3 Å.", "Its levels in DD-RSH-CAM aren't settled, since not every run finished soundly.", "Counting from the valence-band top, the study from r²SCAN's energies, in HSE06's gap of 6.0 eV, has (0/−1) at 1.81 eV. That puts (0/−1) 4.14 eV below HSE06's conduction-band bottom.", "These further numbers aren't settled. By DD-RSH-CAM's own states, at 0 and −1, (0/−1) lies 2.97 eV above the valence-band top."]}, "run_times": {"this_property": ["Our DFT code, r²SCAN DFPT permittivity and Born charges with their ground state (27 atoms, 36 k-points, further k-points of its own for the field's response): 20 s on 16 vCPUs (AMD EPYC).", "Our DFT code, RPA@r²SCAN dielectric matrix at one q-point with its ground state (27 atoms, 2 k-points, 1,034 empty bands, 150 eV screening cutoff): 26 s on 16 vCPUs (AMD EPYC).", "Our DFT code, DD-RSH-CAM single point (27 atoms, 24 k-points): 88 s on 16 vCPUs (AMD EPYC).", "Our DFT code, DD-RSH-CAM's screened stand-in single point with band energies (27 atoms, 24 k-points, bands at 1 k-point): 1.9 min on 16 vCPUs (AMD EPYC).", "Our DFT code, r²SCAN single point (27 atoms, 36 k-points): 31 s on 4 vCPUs (Intel Xeon Platinum 8375C).", "Our DFT code, HSE06 single point with band energies (27 atoms, 24 k-points, bands at 1 k-point): 1.7 min on 16 vCPUs (AMD EPYC).", "Our DFT code, r²SCAN single point with band energies (27 atoms, 72 k-points, bands at 4 k-points): 13 s on 16 vCPUs (AMD EPYC).", "Our DFT code, r²SCAN DFPT Γ-point phonons, permittivity and Born charges with their ground state (27 atoms, 36 k-points, further k-points of its own for the field's response): 62 s on 16 vCPUs (AMD EPYC).", "pydefect, finite-size charge corrections, 11 runs: 2 s each on 4 vCPUs, summing to 22 s.", "Its runs, timed or not, include those on the perfect crystal, and the semilocal search for the defect's structures."]}}